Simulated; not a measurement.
{"formula": "InAlSb2", "space_group": "P-4m2", "property": "Seebeck coefficient against doping and temperature", "of": {"carriers": "electrons"}, "method": {"name": "Boltzmann equation at a constant relaxation time, on r²SCAN's bands with spin–orbit coupling and without rVV10", "program": "The DFT code and BoltzTraP2 26.3.1", "known_error": "In our tests on 18 doped crystals with gaps under 1 eV in r²SCAN, it missed 76 measured coefficients by 24 μV/K in the median, and nine in ten by under 100."}, "notes": ["BoltzTraP2 interpolated the bands from 321 k-points that symmetry leaves distinct, and misses further points near the edges by about 1 meV.", "Each mass is that of one parabolic band with as many electrons and the same conductivity or Seebeck coefficient. Those are of the electrons alone, and count the undoped crystal's own among them.", "The values without an axis are for grains of all orientations side by side.", "While one sign of carrier conducts, the coefficient depends on how the relaxation time changes with energy, and not on its length. The second set of values has scattering in proportion to the density of states, which in doped crystals missed measurements by more, nearly always falling short, and sometimes had the wrong sign.", "Doping only moves the Fermi level in the static crystal's bands, which is crude at 10²¹ per cm³. Phonon drag and polarons are left out, and whether the crystal can be so doped or so heated isn't calculated.", "The remaining notes are on the crystal's structure and ground state.", "Without spin–orbit coupling, a narrow gap in r²SCAN+rVV10 of a compound of Sb, Te, Hg or Tl can be too wide as well as too narrow.", "With spin–orbit coupling a gap in r²SCAN+rVV10 is usually too narrow, so it needn't be nearer the real one than the gap without."], "caution": "Some of these results are doubtful; see the notes after them.", "structure": {"cell": {"a": 4.476, "c": 6.34}, "sites": [["In", "1a", 0, 0, 0], ["Al", "1c", 0.5, 0.5, 0.5], ["Sb", "2g", 0, 0.5, 0.2669]], "relaxed_in": "r²SCAN+rVV10", "starting_structure": "a calculated one from the Materials Project"}, "values": {"net_doping_per_cm3": [1e+18, 1e+19, 1e+20, 1e+21], "seebeck_coefficient_microvolt_per_K": {"300 K": [-346, -171, -73, -37], "600 K": [-476, -288, -143, -73], "900 K": [-536, -374, -208, -106]}, "seebeck_coefficient_with_scattering_by_density_of_states_microvolt_per_K": {"300 K": [-271, -94, -19, -7], "600 K": [-372, -183, -50, -12], "900 K": [-419, -252, -91, -21]}, "seebeck_coefficient_by_axis_microvolt_per_K": {"a": {"300 K": [-349, -173, -74, -37], "600 K": [-479, -289, -145, -73], "900 K": [-537, -376, -209, -107]}, "c": {"300 K": [-340, -168, -71, -37], "600 K": [-472, -284, -140, -72], "900 K": [-532, -370, -204, -104]}}, "conductivity_over_relaxation_time_1e18_per_ohm_m_s": {"300 K": [0.19, 1.8, 13, 89], "600 K": [0.15, 1.5, 12, 88], "900 K": [0.14, 1.3, 11, 85]}, "conductivity_over_relaxation_time_by_axis_1e18_per_ohm_m_s": {"a": {"300 K": [0.18, 1.8, 13, 93], "600 K": [0.15, 1.5, 13, 91], "900 K": [0.14, 1.3, 12, 89]}, "c": {"300 K": [0.19, 1.8, 13, 81], "600 K": [0.15, 1.4, 12, 80], "900 K": [0.13, 1.2, 11, 78]}}, "undoped_seebeck_coefficient_microvolt_per_K": {"600 K": -324, "900 K": -230}, "undoped_seebeck_coefficient_with_scattering_by_density_of_states_microvolt_per_K": {"600 K": -269, "900 K": -202}, "undoped_seebeck_coefficient_by_axis_microvolt_per_K": {"a": {"600 K": -305, "900 K": -226}, "c": {"600 K": -364, "900 K": -238}}, "undoped_conductivity_over_relaxation_time_1e18_per_ohm_m_s": {"600 K": 0.0014, "900 K": 0.041}, "undoped_conductivity_over_relaxation_time_by_axis_1e18_per_ohm_m_s": {"a": {"600 K": 0.0014, "900 K": 0.042}, "c": {"600 K": 0.0013, "900 K": 0.039}}, "undoped_carriers_of_each_sign_per_cm3": {"600 K": 6200000000000000.0, "900 K": 2.1e+17}, "fermi_level_above_the_conduction_band_bottom_eV": {"300 K": [-0.03, 0.04, 0.18, 0.46], "600 K": [-0.14, -0.02, 0.15, 0.44], "900 K": [-0.28, -0.1, 0.1, 0.42]}, "conductivity_mass_in_electron_masses": {"300 K": [0.15, 0.16, 0.21, 0.32], "600 K": [0.19, 0.19, 0.23, 0.32], "900 K": [0.22, 0.23, 0.25, 0.33]}, "seebeck_mass_in_electron_masses": {"300 K": [0.32, 0.34, 0.54, 1.2], "600 K": [0.44, 0.46, 0.62, 1.3], "900 K": [0.6, 0.61, 0.74, 1.3]}, "highest_power_factor_over_relaxation_time_1e10_W_per_m_K2_s": {"300 K": 12, "600 K": 47, "900 K": 96}, "doping_at_that_power_factor_per_cm3": {"300 K": 1e+21, "600 K": 1e+21, "900 K": 1e+21}, "seebeck_coefficient_at_that_power_factor_microvolt_per_K": {"300 K": -37, "600 K": -73, "900 K": -106}, "with_a_coefficient_of_at_least_100_microvolt_per_K": {"highest_power_factor_over_relaxation_time_1e10_W_per_m_K2_s": {"300 K": 6.5, "600 K": 34}, "doping_at_that_power_factor_per_cm3": {"300 K": 4e+19, "600 K": 3e+20}, "seebeck_coefficient_at_that_power_factor_microvolt_per_K": {"300 K": -101, "600 K": -100}}, "gap_of_these_bands_eV": 0.81}, "ground_state": {"method": "r²SCAN+rVV10", "program": "dft", "energy_above_hull_meV_per_atom": 8, "magnetic_order": "none"}, "notes_on_the_results": {"notes": ["The undoped crystal's own electrons and holes change the coefficient by 10 μV/K or more up to 10¹⁸ per cm³ at 900 K, and the second set's often at heavier doping and lower temperature too. Those values hang on the gap, and on giving electrons and holes the same relaxation time. r²SCAN usually makes a gap too narrow. HSE06 gives these bands a gap of 1.02 eV.", "The bands have a gap of 0.81 eV, against a gap of 1.02 eV without spin–orbit coupling.", "Within 0.3 eV of their bottom, the conduction bands have minima at R (2 valleys), at Γ (one valley, 0.01 eV higher) and at M (one valley, 0.08 eV higher). Valleys with a barrier of under 15 meV between them count as one.", "The undoped values hang on the gap, and the coefficient above all on the assumption that electrons and holes have the same relaxation time. At 600 K they hold only for a perfect crystal, since a real one's defects can outnumber so few carriers. At 300 K the gap is too wide for the sums to give them.", "The highest power factor is sought among the dopings of 10¹⁷ to 10²¹ per cm³ that give the coefficient the carriers' own sign, and leave the Fermi level within 0.5 eV of the gap. At 300, 600 and 900 K it is still rising at one of those limits. At 300 and 600 K its coefficient is under 100 μV/K in size, so the carriers' own conduction of heat would leave a poor thermoelectric.", "The remaining notes are on the crystal's structure and ground state.", "The crystal lies 8 meV per atom above another structure of this formula, one from Alexandria in space group I-42d."]}, "run_times": {"this_property": ["r²SCAN single point, 2 runs (4 atoms): 3 s (294 k-points) and 6 s (72 k-points) on 4 vCPUs.", "r²SCAN single point with band energies, 2 runs (4 atoms, 72 k-points): 10 s (bands at 27 k-points) and 13 s (bands at 66 k-points) on 4 vCPUs (Intel Xeon).", "r²SCAN+SOC single point with band energies (4 atoms, 72 k-points, bands at 40 k-points): 17 s on 4 vCPUs (AMD EPYC).", "r²SCAN+SOC single point with band energies, 3 runs (4 atoms, 72 k-points): from 8 s (bands at 78 k-points) to 13 s (bands at 114 k-points) on 16 vCPUs, summing to 30 s.", "BoltzTraP2, band interpolation and Boltzmann transport (4 atoms, 14 bands, 321 irreducible k-points): 23 s on 4 vCPUs (Intel Xeon).", "BoltzTraP2, band interpolation and search for valleys (4 atoms, 14 bands, 321 irreducible k-points): 17 s on 4 vCPUs (Intel Xeon).", "Together these used 14 vCPU-minutes."]}}